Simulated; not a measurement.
{"material": "TaB₂ on CdS(10-10)", "family": "semiconductors under one contact", "design": {"semiconductor": "CdS", "face": "(10-10)", "contact": "TaB2"}, "name": "TaB₂ on CdS(10-10)", "semiconductor": "CdS", "semiconductor_face": "(10-10)", "contact": "TaB2", "contact_structure": "AlB₂ type", "contact_space_group": "P6/mmm", "spin": "none, so any magnetic order is left out", "terminating_element": null, "segregated_element": null, "method": "Periodic cells of alternating semiconductor and contact, each with two interfaces and its own orientation of the contact, which takes the strain. The learned potential PET-MAD chose each cell's endings and arrangement. Our DFT code then relaxed all but the semiconductor's middle in r²SCAN (PAW, 480 eV). A barrier joins r²SCAN's Fermi level to the bulk's HSE06 band edges through the electrostatic potential in that middle, with spin–orbit coupling in the valence edge. It and the interface energy are means of the cell's two interfaces. The interface energy is against the bulk semiconductor and the strained contact, whose strain energy is the learned potential's, at the chemical potentials given, which are in the middle of any range that is left free, and against the pure element for any added atoms. That with no reservoir has each cell at the potentials that favour it least, of those that the two crystals allow. A relaxation has settled once its forces are under 0.12 eV/Å and the next step promises under 0.03 eV, or once they are under 0.35 eV/Å and two steps have gained under 0.03 eV.", "check_against_measurements": {"summary": "The calculated electron barriers were compared with 84 published values, for cleanly laid metals and a few silicides on 16 semiconductors, and their difference between two semiconductors under one contact was 0.42 eV off (root mean square), or 0.38 eV without two partly finished cases. Diamond, SiC, GaN and ZnO were then set aside, as their barriers had been 0.6 to 1.2 eV off in separate checks of changing the contact, and on the other eleven it was 0.30 eV off, against 0.58 eV for predicting none, with barriers that were 0.16 eV too low on average, and nearly 0.4 eV on ZnS, ZnTe and CdTe. The difference between two contacts on one III–V crystal was worse than predicting none, and so was that between two nitrides or other such compounds on Si or Ge. On Ge, counting a later comparison, six of the seven contacts that were calculated under 0.35 eV measure 0.49 to 0.60. The ordered alloys, InAs, GaSb, AlSb, AlP, BP, BAs, BeTe, CdSe, the polar faces of CdS, compound contacts on any of these but Si and Ge, hole barriers, interface energies and the effect of changing the face are unchecked.", "properties": {"electron barrier": {"bar": "missed, with an error in a change of 0.42 eV, against a bar of 0.40 and 1.50 for predicting no change, once two partly finished cases are counted", "least_change_taken_as_resolved": "0.45 eV"}}, "failed": {"a barrier's change between two contacts on one III–V crystal": "an error in a change of 0.22 eV, against a bar of 0.40 and 0.17 for predicting no change", "a barrier's change between two nitrides or other such compounds on Si or Ge": "an error in a change of 0.36 eV, against a bar of 0.40 and 0.26 for predicting no change"}}, "notes": ["with one cell, the barrier is that of the arrangement found, and another search could give a different one", "every interface is clean and at 0 K; the search lets the outer 3 to 4 Å of each crystal mix, which for a reactive metal can take up most or all of the contact, as that may be only 11 Å thick", "the search is short and can miss the lowest arrangement, and the barriers have no image lowering or band bending", "the k-mesh is shifted to leave out the zone's centre, so states at a band's very edge aren't sampled; a negative barrier means that the Fermi level lies in the band, and its size is rough", "VASP supplied the band edges' small steps from the k-mesh to the true extrema, and the spin–orbit shift"], "caution": "Some of these results are doubtful; see the notes after them.", "electron_barrier_eV": -0.17, "hole_barrier_eV": 2.34, "hse06_band_gap_eV": 2.16, "interface_energy_J_per_m2": 0.3, "interface_energy_with_no_reservoir_J_per_m2": 1.86, "values_are": "means over the cells", "cells_without_a_result": 0, "barrier_standard_error_eV": 0.14, "barrier_standard_error_is": "from the 0.14 eV by which such a contact's cells usually scatter", "chemical_potentials_against_the_elements_eV": {"Cd": -0.81, "S": -0.81, "Ta": -1.02, "B": -0.51}, "cells": [{"contact_face": "(0001)", "contact_strains_percent": [2.0, -4.3], "area_angstrom2": 56.5, "formula": "B56Cd24S30Ta34", "electron_barrier_eV": -0.17, "hole_barrier_eV": 2.34, "interface_energy_J_per_m2": 0.3, "rough_electron_barriers_at_the_semiconductors_upper_and_lower_faces_from_the_field_in_its_middle_eV": [-0.29, -0.05], "depth_of_the_deepest_atom_whose_bonding_differs_from_the_bulks_angstrom": 3.8, "k_mesh": [4, 4, 1], "largest_force_eV_per_angstrom": 0.062, "relaxation_settled": true, "thickest_mixed_layer_angstrom": 0.0, "contact_atoms": 90, "contact_atoms_over_3.6_angstrom_from_the_semiconductors": 66, "structure_from_the_learned_potential": {"lattice_angstrom": [[4.17, 6.778, 0.0], [-4.17, 6.778, 0.0], [-0.997, 0.928, 37.753]], "species": ["B", "B", "B", "B", "B", "B", "B", "B", "B", "B", "B", "B", "B", "B", "Ta", "Ta", "Ta", "Ta", "Ta", "Ta", "S", "S", "S", "S", "S", "Cd", "Cd", "Cd", "S", "S", "Cd", "Cd", "S", "Cd", "S", "Cd", "S", "Cd", "S", "Cd", "S", "Cd", "S", "Cd", "S", "Cd", "S", "Cd", "S", "Cd", "S", "Cd", "S", "Cd", "S", "Cd", "S", "Cd", "S", "Cd", "S", "Cd", "S", "S", "S", "Cd", "Cd", "Cd", "Cd", "S", "S", "S", "S", "S", "Ta", "Ta", "Ta", "Ta", "Ta", "Ta", "Ta", "B", "B", "B", "B", "B", "B", "B", "B", "B", "B", "B", "B", "B", "B", "Ta", "Ta", "Ta", "Ta", "Ta", "Ta", "Ta", "B", "B", "B", "B", "B", "B", "B", "B", "B", "B", "B", "B", "B", "B", "Ta", "Ta", "Ta", "Ta", "Ta", "Ta", "Ta", "B", "B", "B", "B", "B", "B", "B", "B", "B", "B", "B", "B", "B", "B", "Ta", "Ta", "Ta", "Ta", "Ta", "Ta", "Ta"], "cartesian_positions_angstrom": [[2.248, 6.413, -13.856], [-1.315, 2.539, -13.852], [0.441, 6.768, -13.845], [-0.132, 3.825, -13.843], [-0.739, 5.458, -13.838], [-0.725, 0.926, -13.834], [-2.541, 5.766, -13.827], [-3.11, 7.384, -13.824], [1.05, 9.642, -13.804], [1.671, 3.501, -13.78], [-1.327, 11.532, -13.772], [-1.908, 8.697, -13.773], [0.418, 11.211, -13.762], [-0.163, 8.426, -13.736], [1.007, 5.162, -12.295], [-1.899, 4.155, -12.272], [-0.17, 12.862, -12.251], [1.685, 8.024, -12.254], [-1.328, 7.09, -12.192], [0.457, 2.206, -12.163], [-2.649, 5.699, -10.556], [-0.126, 3.894, -10.535], [0.465, 6.812, -10.515], [3.37, 7.65, -10.459], [-1.931, 8.659, -10.418], [-1.347, 11.142, -10.204], [1.365, 9.602, -9.845], [-2.136, 6.576, -8.041], [2.134, 4.352, -7.754], [-2.205, 3.949, -7.683], [2.132, 6.859, -7.628], [0.037, 3.396, -6.632], [0.138, 0.835, -6.659], [-0.152, 10.036, -6.492], [-0.126, 7.502, -6.718], [0.0, 0.003, -4.214], [0.0, 11.004, -4.214], [0.0, 6.781, -4.214], [0.0, 4.226, -4.214], [2.085, 3.392, -3.01], [-2.085, 7.615, -3.01], [-2.085, 3.392, -3.01], [2.085, 7.615, -3.01], [-2.085, 6.781, -0.602], [-2.085, 4.226, -0.602], [2.085, 6.781, -0.602], [2.085, 4.226, -0.602], [0.0, 10.169, 0.602], [0.0, 7.615, 0.602], [0.0, 3.392, 0.602], [0.0, 0.837, 0.602], [0.0, 6.781, 3.01], [0.0, 4.226, 3.01], [0.0, 0.003, 3.01], [0.0, 11.004, 3.01], [-2.085, 3.392, 4.214], [2.085, 7.615, 4.214], [2.085, 3.392, 4.214], [-2.085, 7.615, 4.214], [2.066, 6.715, 6.58], [1.988, 4.191, 6.701], [-2.029, 6.671, 6.508], [-2.002, 4.153, 6.705], [-0.022, 7.73, 7.618], [0.048, 0.699, 7.685], [-0.017, 10.279, 7.746], [-0.008, 3.254, 8.041], [-3.67, 6.727, 9.977], [-0.497, 7.615, 9.997], [-1.154, 4.857, 10.521], [0.033, 10.58, 10.523], [1.247, 2.75, 10.539], [1.812, 5.773, 10.564], [2.41, 8.627, 10.582], [2.441, 4.102, 12.234], [-0.537, 3.149, 12.251], [-2.913, 5.095, 12.273], [0.664, 8.972, 12.309], [0.06, 6.045, 12.318], [2.991, 7.018, 12.342], [-2.337, 7.983, 12.358], [-1.138, 4.754, 13.892], [0.049, 10.571, 13.891], [1.246, 2.829, 13.896], [-3.527, 6.689, 13.899], [-0.542, 7.664, 13.899], [1.842, 10.255, 13.898], [0.064, 1.538, 13.902], [2.44, 8.642, 13.902], [1.841, 5.714, 13.903], [0.654, 4.437, 13.906], [-0.539, 12.174, 13.905], [-1.136, 9.28, 13.906], [-1.726, 6.368, 13.917], [1.253, 7.343, 13.916], [2.44, 4.112, 15.554], [3.033, 7.017, 15.542], [-0.539, 3.146, 15.549], [0.651, 8.959, 15.545], [0.055, 6.046, 15.547], [-2.923, 5.08, 15.548], [-2.329, 7.988, 15.549], [1.246, 2.82, 17.238], [1.843, 5.727, 17.236], [2.438, 8.63, 17.235], [-0.541, 7.663, 17.234], [-1.136, 4.758, 17.237], [0.056, 10.567, 17.238], [-3.52, 6.695, 17.235], [-1.136, 9.279, 17.24], [-0.54, 12.186, 17.239], [0.054, 1.534, 17.238], [1.246, 7.344, 17.237], [0.651, 4.439, 17.24], [1.842, 10.248, 17.239], [-1.732, 6.376, 17.237], [2.438, 4.114, 18.918], [3.033, 7.019, 18.914], [-0.542, 3.145, 18.917], [0.651, 8.955, 18.916], [0.054, 6.051, 18.913], [-2.924, 5.084, 18.914], [-2.328, 7.986, 18.917], [1.245, 2.82, 20.592], [1.84, 5.73, 20.593], [2.436, 8.629, 20.598], [-0.54, 7.661, 20.594], [-1.139, 4.76, 20.596], [0.056, 10.569, 20.593], [-3.518, 6.696, 20.597], [-1.135, 9.278, 20.592], [-0.539, 12.188, 20.592], [0.052, 1.532, 20.592], [1.245, 7.344, 20.592], [0.649, 4.441, 20.592], [1.842, 10.25, 20.592], [-1.732, 6.377, 20.596], [2.434, 4.114, 22.259], [3.033, 7.01, 22.285], [-0.533, 3.142, 22.275], [0.646, 8.96, 22.274], [0.054, 6.049, 22.282], [-2.927, 5.086, 22.281], [-2.33, 8.0, 22.285]]}, "structure_relaxed_in_r2scan": {"lattice_angstrom": [[4.17, 6.778, 0.0], [-4.17, 6.778, 0.0], [-1.016, 0.945, 37.764]], "species": ["B", "B", "B", "B", "B", "B", "B", "B", "B", "B", "B", "B", "B", "B", "Ta", "Ta", "Ta", "Ta", "Ta", "Ta", "S", "S", "S", "S", "S", "Cd", "Cd", "Cd", "S", "S", "Cd", "Cd", "S", "Cd", "S", "Cd", "S", "Cd", "S", "Cd", "S", "Cd", "S", "Cd", "S", "Cd", "S", "Cd", "S", "Cd", "S", "Cd", "S", "Cd", "S", "Cd", "S", "Cd", "S", "Cd", "S", "Cd", "S", "S", "S", "Cd", "Cd", "Cd", "Cd", "S", "S", "S", "S", "S", "Ta", "Ta", "Ta", "Ta", "Ta", "Ta", "Ta", "B", "B", "B", "B", "B", "B", "B", "B", "B", "B", "B", "B", "B", "B", "Ta", "Ta", "Ta", "Ta", "Ta", "Ta", "Ta", "B", "B", "B", "B", "B", "B", "B", "B", "B", "B", "B", "B", "B", "B", "Ta", "Ta", "Ta", "Ta", "Ta", "Ta", "Ta", "B", "B", "B", "B", "B", "B", "B", "B", "B", "B", "B", "B", "B", "B", "Ta", "Ta", "Ta", "Ta", "Ta", "Ta", "Ta"], "cartesian_positions_angstrom": [[2.263, 6.398, -13.866], [-1.295, 2.515, -13.883], [0.453, 6.746, -13.854], [-0.11, 3.8, -13.866], [-0.709, 5.429, -13.859], [-0.712, 0.907, -13.835], [-2.527, 5.745, -13.841], [-3.091, 7.361, -13.846], [1.046, 9.625, -13.798], [1.709, 3.474, -13.771], [-1.314, 11.528, -13.781], [-1.893, 8.672, -13.772], [0.436, 11.201, -13.778], [-0.146, 8.393, -13.754], [1.021, 5.132, -12.307], [-1.88, 4.134, -12.305], [-0.153, 12.846, -12.269], [1.687, 8.003, -12.268], [-1.322, 7.05, -12.208], [0.475, 2.188, -12.174], [-2.608, 5.696, -10.59], [-0.129, 3.857, -10.558], [0.48, 6.781, -10.538], [3.373, 7.641, -10.48], [-1.916, 8.621, -10.383], [-1.328, 11.095, -10.227], [1.383, 9.647, -9.814], [-2.168, 6.759, -8.145], [2.11, 4.341, -7.731], [-2.21, 4.087, -7.646], [2.099, 6.832, -7.629], [0.0, 3.406, -6.659], [0.087, 0.854, -6.644], [-0.131, 10.066, -6.518], [-0.134, 7.533, -6.701], [0.0, 0.003, -4.214], [0.0, 11.004, -4.214], [0.0, 6.781, -4.214], [0.0, 4.226, -4.214], [2.085, 3.392, -3.01], [-2.085, 7.615, -3.01], [-2.085, 3.392, -3.01], [2.085, 7.615, -3.01], [-2.085, 6.781, -0.602], [-2.085, 4.226, -0.602], [2.085, 6.781, -0.602], [2.085, 4.226, -0.602], [0.0, 10.169, 0.602], [0.0, 7.615, 0.602], [0.0, 3.392, 0.602], [0.0, 0.837, 0.602], [0.0, 6.781, 3.01], [0.0, 4.226, 3.01], [0.0, 0.003, 3.01], [0.0, 11.004, 3.01], [-2.085, 3.392, 4.214], [2.085, 7.615, 4.214], [2.085, 3.392, 4.214], [-2.085, 7.615, 4.214], [2.065, 6.754, 6.623], [2.021, 4.227, 6.661], [-2.03, 6.652, 6.514], [-1.97, 4.14, 6.693], [-0.044, 7.768, 7.592], [0.068, 0.725, 7.664], [0.002, 10.323, 7.779], [0.059, 3.306, 8.086], [-3.676, 6.733, 9.97], [-0.504, 7.605, 9.988], [-1.152, 4.858, 10.516], [0.02, 10.585, 10.51], [1.232, 2.75, 10.514], [1.816, 5.772, 10.562], [2.397, 8.626, 10.565], [2.42, 4.091, 12.201], [-0.548, 3.148, 12.215], [-2.907, 5.085, 12.27], [0.666, 8.984, 12.298], [0.065, 6.032, 12.322], [2.966, 7.019, 12.342], [-2.348, 7.998, 12.369], [-1.145, 4.751, 13.889], [0.034, 10.573, 13.886], [1.236, 2.828, 13.894], [-3.537, 6.689, 13.882], [-0.55, 7.668, 13.878], [1.833, 10.254, 13.896], [0.072, 1.536, 13.908], [2.435, 8.644, 13.903], [1.839, 5.711, 13.906], [0.649, 4.44, 13.918], [-0.542, 12.173, 13.915], [-1.14, 9.278, 13.922], [-1.725, 6.366, 13.922], [1.272, 7.34, 13.919], [2.428, 4.112, 15.599], [3.042, 7.023, 15.601], [-0.554, 3.157, 15.582], [0.634, 8.956, 15.567], [0.063, 6.059, 15.571], [-2.934, 5.076, 15.576], [-2.335, 7.983, 15.583], [1.24, 2.82, 17.249], [1.836, 5.73, 17.246], [2.431, 8.634, 17.248], [-0.546, 7.665, 17.238], [-1.143, 4.762, 17.243], [0.054, 10.566, 17.24], [-3.523, 6.699, 17.251], [-1.139, 9.276, 17.251], [-0.542, 12.184, 17.252], [0.054, 1.534, 17.243], [1.246, 7.342, 17.246], [0.644, 4.441, 17.25], [1.839, 10.247, 17.254], [-1.733, 6.374, 17.262], [2.436, 4.119, 18.899], [3.01, 7.022, 18.923], [-0.541, 3.133, 18.926], [0.64, 8.945, 18.933], [0.051, 6.051, 18.92], [-2.936, 5.093, 18.918], [-2.34, 7.989, 18.946], [1.242, 2.824, 20.609], [1.84, 5.727, 20.606], [2.433, 8.633, 20.605], [-0.55, 7.66, 20.606], [-1.148, 4.761, 20.604], [0.05, 10.571, 20.6], [-3.524, 6.696, 20.612], [-1.135, 9.274, 20.596], [-0.541, 12.181, 20.586], [0.055, 1.524, 20.592], [1.25, 7.341, 20.597], [0.647, 4.435, 20.596], [1.85, 10.247, 20.594], [-1.73, 6.369, 20.601], [2.433, 4.112, 22.27], [3.035, 7.01, 22.256], [-0.534, 3.13, 22.249], [0.635, 8.956, 22.244], [0.062, 6.06, 22.257], [-2.923, 5.08, 22.264], [-2.344, 7.987, 22.272]]}}], "notes_on_the_results": {"notes": ["in cell 1 the two interfaces together are rich in the semiconductor's anions, as the search could choose among a face's endings and add atoms; a real contact with fewer to draw on could have another barrier", "at electron barriers under 0.18 eV the Fermi level is inside r²SCAN's own conduction band, whose electrons may hold the barrier up", "the search could add or remove atoms at the chemical potentials given, as if from a reservoir, and the interface energy includes what that gained; had the two crystals been their only source, with pure elements left over, the same cells would give 1.86 J/m², or less if those elements reacted in turn", "the calculated gap is 0.2 to 0.4 eV narrower than the measured one"]}, "run_times": ["structure search with the learned potential PET-MAD, 2 runs (144 to 215 atoms): 938 to 1,157 s each on 16 vCPUs (AMD EPYC).", "r²SCAN relaxation in our DFT code (144 atoms): 144 s on 16 vCPUs (AMD EPYC).", "r²SCAN single point in our DFT code (144 atoms): 369 s on 16 vCPUs (AMD EPYC)."]}